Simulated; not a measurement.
{"formula": "Fe2Ni9Al", "space_group": "P4/mmm", "property": "relaxed structure and formation energy", "method": {"name": "r²SCAN", "program": "dft", "known_error": "On magnetic metals in our tests, it missed measured formation enthalpies by 0.08 eV per atom and volumes by 2% on average. Its competing phases and elements may have used any of our builds. Put on one zero, their energies agreed within 0.13 meV per atom in nine of ten, but about one magnetic run in fifty ended in another state."}, "notes": ["A learned potential took the relaxation's first steps, and DFT finished it. No distortion of lower symmetry was looked for, except any that an order of spins or orbitals brings, so the crystal may be unstable against one.", "The hull is built from a list of measured and predicted phases of these elements, in the same method. Most of those were relaxed by a learned potential and then loosely by DFT, which in a few left the potential's cell as it was.", "In our tests the cohesive energies of 22 transition metals missed by 0.4 eV per atom on average, and a compound carries its elements' errors in proportion.", "The states at the Fermi level are averaged over about 0.1 eV.", "A label such as Ni1 counts that element's sites, in the structure's order.", "The formation energy is relative to ferromagnetic bcc Fe, ferromagnetic fcc Ni and fcc Al.", "Our list of phases has no other structure of this formula, so none was compared.", "r²SCAN puts the magnetic metals Cr, Fe and Co too low in energy beside many of their compounds, so one that has been made can seem unstable, most of all where that element is among its competing phases. In our tests, the formation energies of CoSb, Co₂P, Zr₂Co, HfCo₂, FeGe, FeSi and Cr₃Si lay about 0.1 to 0.2 eV per atom above measured ones, but those of Pt's alloys with Cr or Fe (CrPt₃, FePt, FePt₃ and Fe₃Pt) lay about as far below.", "r²SCAN can give a metal moments that are too large, or that the real one lacks, and can choose the wrong order."], "values": {"formation_energy_eV_per_atom": -0.229, "energy_above_hull_meV_per_atom": 0, "cohesive_energy_eV_per_atom": 4.8, "band_gap_eV": 0.0, "states_at_fermi_level_per_eV_per_atom": 0.49, "unenhanced_sommerfeld_coefficient_mJ_per_K2_per_mol_of_atoms": 1.15, "density_g_per_cm3": 8.47, "volume_Å3_per_atom": 10.9, "magnetic_order": "ferromagnetic", "kind_of_order_is_decided_in_this_method": true, "net_moment_μB_per_formula_unit": 11.61, "dimensions_of_bonding": 3, "is_polar": false, "nearest_neighbours_Å": {"Fe–Ni": 2.47, "Ni–Ni": 2.47, "Ni–Al": 2.49}, "neighbours": {"Fe": "12 Ni (4 at 2.47 and 8 at 2.49 Å) [cuboctahedron]", "Ni1": "4 Al at 2.49 Å and 8 Ni at 2.51 Å [cuboctahedron]", "Ni2": "8 Ni (4 at 2.48 and 4 at 2.49 Å) and 4 Fe at 2.49 Å [cuboctahedron]", "Ni3": "8 Ni (4 at 2.47 and 4 at 2.48 Å) and 4 Fe at 2.49 Å [cuboctahedron]", "Ni4": "2 Fe at 2.47 Å, 8 Ni (2 at 2.47, 4 at 2.49 and 2 at 2.51 Å) and 2 Al at 2.51 Å [cuboctahedron]", "Al": "12 Ni (4 at 2.49 and 8 at 2.51 Å) [cuboctahedron]"}, "shortest_distances_of_other_pairs_Å": {"Fe–Al": 3.52, "Fe–Fe": 3.52, "Al–Al": 3.52}, "lowest_mixture_of_other_formulas": [{"formula": "Fe3Ni12Al", "space_group": "P4/mmm", "share_of_atoms": 0.889, "formation_energy_eV_per_atom": -0.204, "structure_is_from": "Alexandria"}, {"formula": "Ni3Al", "space_group": "Pm-3m", "share_of_atoms": 0.111, "formation_energy_eV_per_atom": -0.424, "structure_is_from": "the Materials Project"}], "energy_above_that_mixture_meV_per_atom": 0}, "structure": {"cell": {"a": 3.52, "c": 10.552}, "sites": [["Fe", "2g", 0, 0, 0.3332], ["Ni", "1c", 0.5, 0.5, 0], ["Ni", "2e", 0, 0.5, 0.5], ["Ni", "2h", 0.5, 0.5, 0.3341], ["Ni", "4i", 0, 0.5, 0.1693], ["Al", "1a", 0, 0, 0]], "relaxed_in": "r²SCAN", "before_relaxation": {"source": "a calculated one from the Alexandria database", "space_group": "P4/mmm", "cell": {"a": 3.553, "c": 10.626}, "sites": [["Fe", "2g", 0, 0, 0.3329], ["Ni", "1c", 0.5, 0.5, 0], ["Ni", "2e", 0, 0.5, 0.5], ["Ni", "2h", 0.5, 0.5, 0.3341], ["Ni", "4i", 0, 0.5, 0.1697], ["Al", "1a", 0, 0, 0]]}}, "notes_on_the_results": {"notes": ["The relaxed crystal is itself among the listed phases, one from Alexandria."]}, "run_times": {"relaxation_and_ground_state": ["The learned potential PET-OMat, first guess at the structure, which DFT may not use (12 atoms): 10 s on 4 vCPUs (AMD EPYC).", "r²SCAN single point, 7 runs (12 atoms): from 9 s (324 k-points, light settings) to 23 s (324 k-points, spin-polarised, light settings) on 4 vCPUs (AMD EPYC), summing to 2.1 min.", "r²SCAN single point, 13 runs (spin-polarised): from 15 s (24 atoms, 162 k-points, light settings) to 59 s (48 atoms, 96 k-points, light settings) on 16 vCPUs (AMD EPYC), summing to 6.4 min.", "r²SCAN relaxation, 2 runs (spin-polarised, 5 steps): 19 s (12 atoms, 288 k-points) and 33 s (24 atoms, 144 k-points) on 16 vCPUs (AMD EPYC).", "r²SCAN single point with band energies (12 atoms, 726 k-points, bands at 164 k-points, spin-polarised): 23 s on 16 vCPUs (AMD EPYC).", "Together these used 2.2 vCPU-hours."]}}